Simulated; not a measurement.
{"formula": "PtIr2Te6", "space_group": "C2/m", "property": "electric field gradients and quadrupole couplings", "method": {"name": "r²SCAN+rVV10", "program": "dft", "known_error": "These runs use's own PAW data, which differ from the ground state's."}, "notes": ["The gradients are for atoms at rest. Vzz is the tensor's principal value of largest size. A coupling is the size of eQVzz/h, for the isotope's tabulated quadrupole moment Q (Stone, IAEA, INDC(NDS)-0833, 2021). A site's number counts its element's sites in the structure's order.", "Spin–orbit coupling is left out, which can move the gradients at and beside Pt, Ir and Te. In our tests it moved some heavy elements' by next to nothing, and Bi's in Bi₂Se₃ by over half.", "We haven't compared a gradient at Pt with measurement, so the known error doesn't cover it."], "caution": "Some of these results are doubtful; see the notes after them.", "values": {"sites": {"Pt": {"Vzz_1e21_V_per_m2": -5.02, "asymmetry": 0.68}, "Ir": {"Vzz_1e21_V_per_m2": -9.23, "asymmetry": 0.31, "Vzz_axis": "along b", "isotope": "191Ir", "quadrupole_coupling_size_MHz": 182, "highest_NQR_line_MHz": 92.6}, "Te1": {"Vzz_1e21_V_per_m2": 24.5, "asymmetry": 0.41}, "Te2": {"Vzz_1e21_V_per_m2": 19.0, "asymmetry": 0.4}, "Te3": {"Vzz_1e21_V_per_m2": 25.2, "asymmetry": 0.29}}}, "structure": {"cell": {"a": 20.03, "b": 4.039, "c": 5.471, "beta": 91.25}, "sites": [["Pt", "2a", 0, 0, 0], ["Ir", "4i", 0.34, 0, 0.5035], ["Te", "4i", 0.1223, 0, 0.2143], ["Te", "4i", 0.2204, 0, 0.7363], ["Te", "4i", 0.4544, 0, 0.2841]], "relaxed_in": "r²SCAN+rVV10", "starting_structure": "a calculated one from the Open Quantum Materials Database"}, "ground_state": {"method": "r²SCAN+rVV10", "program": "dft", "energy_above_hull_meV_per_atom": 66, "magnetic_order": "none"}, "notes_on_the_results": {"notes": ["By Löwdin's projections in the DFT code, Ir's d orbitals hold 8.14 electrons, and dxy + dx²−y² − (dxz + dyz)/2 − dz² is +0.02, with z along the axis of Vzz. These counts move charge from anions to cations, so they compare only between sites with like neighbours, and to about 0.03 electron. A positive imbalance makes Vzz more positive, but uneven p orbitals, which aren't counted, often outweigh it.", "The gradient at Pt is what is left of large parts that cancel.", "The gradient at Ir is less sure than the known error says.", "At Pt, Te1, Te2 and Te3, a coarser mesh of k-points may change the gradient by up to a quarter, or by 0.04 × 10²¹ V/m² where it is small."]}, "run_times": {"this_property": ["r²SCAN+rVV10 single point with electric field gradients (9 atoms, 1,760 k-points): 39 s on 16 vCPUs (Intel Xeon).", "r²SCAN+rVV10 single point with electric field gradients on a coarser k-mesh as a check (9 atoms, 960 k-points): 3.8 min on 4 vCPUs (Intel Xeon).", "r²SCAN+rVV10 single point (9 atoms, 400 k-points): 16 s on 16 vCPUs (AMD EPYC).", "Together these used 30 vCPU-minutes."]}}